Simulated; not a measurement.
{"formula": "BaMo2TeO9", "space_group": "P2_1", "property": "lattice thermal conductivity", "of": {"temperature_K": 600}, "method": {"name": "the phonons' Boltzmann equation with three-phonon, four-phonon and isotope scattering, and wave-like tunnelling between branches, on forces from r²SCAN", "program": "The DFT code, phono3py 4.13 and FourPhonon 1.3, with our own scripts for the force constants", "known_error": "In our tests near 300 K, some in PBEsol, crystals that were too anharmonic for this method or had imaginary modes came out at 0.3 to 4 times the measured value."}, "notes": ["An element's sites are numbered in the order in which the structure lists them.", "Wavevectors q are in the reciprocal axes of the conventional cell.", "The values leave out spin–orbit coupling.", "The remaining notes are on the crystal's structure and ground state.", "In a wide-gap oxide of Ti, V, Nb, Ta, Mo or W, the gap in r²SCAN is typically 0 to 15% below the measured edge of absorption, by our tests."], "caution": "Some of these results are doubtful; see the notes after them.", "values": {"conductivity_W_per_m_K": null}, "structure": {"cell": {"a": 5.566, "b": 7.488, "c": 8.852, "beta": 90.74}, "sites": [["Ba", "2a", 0.2221, 0, 0.4333], ["Mo", "2a", 0.2759, 0.5273, 0.2719], ["Mo", "2a", 0.2893, 0.7065, 0.8254], ["Te", "2a", 0.1168, 0.2682, 0.9227], ["O", "2a", 0.0029, 0.1492, 0.6947], ["O", "2a", 0.0393, 0.4864, 0.8312], ["O", "2a", 0.0484, 0.3492, 0.1289], ["O", "2a", 0.2103, 0.6868, 0.0578], ["O", "2a", 0.211, 0.7237, 0.6343], ["O", "2a", 0.2737, 0.3727, 0.4183], ["O", "2a", 0.4716, 0.9081, 0.8566], ["O", "2a", 0.4844, 0.0495, 0.171], ["O", "2a", 0.4823, 0.6845, 0.3363]], "relaxed_in": "r²SCAN", "starting_structure": "a measured one from the Crystallography Open Database"}, "ground_state": {"method": "r²SCAN", "program": "dft", "energy_above_hull_meV_per_atom": 4, "magnetic_order": "none"}, "notes_on_the_results": {"notes": ["The conductivity isn't settled, since at 600 K the calculated widths of its phonons are on average 8.5% of their frequencies, and we trust this perturbation theory only up to 8%. The fitted force constants give no imaginary phonon.", "The solution itself came to 0.86 W/(m K), as a mean over directions. That and the figures below may be far off, and count as no values. In our tests, crystals that were too anharmonic mostly came out at 0.4 to 0.9 times their measured conductivities, but CuI at 4 times. The force constants were fitted to the forces in 142 randomly displaced supercells, with Born charges found by perturbation theory with r²SCAN.", "By direction, the solution came to 0.90 W/(m K) along a, 0.96 along b and 0.73 along c.", "The heat capacity is 2.67 MJ/(m³ K). In displacements as large as classical thermal motion's, the cubic forces are 20% of the harmonic ones. The strongest bonds set that figure, which says little of a loosely held atom. Over all the modes, most of which carry little heat, the phonons' widths are on average 8.5% of their frequencies. Four-phonon collisions make 24% of the scattering of those that carry the heat.", "Half of the heat is carried by phonons below 42 cm⁻¹, and nine tenths below 430, in a spectrum that reaches 943 and whose widest gap runs from 480 to 546. Half is carried by free paths of over 2.5 nm, in modes that hold 0.75% of the heat capacity. Half is carried by phonons that are faster than 1.9 km/s, and half by those that live longer than 1.4 ps. These medians follow whichever modes still carry the heat, so more scattering can raise them.", "By frequency, in steps of 100 cm⁻¹ from zero, the shares of the heat are 74, 7, 3, 5, 2, 1, 3 and 4%, with 2% above 800. By branch, counted from the lowest at each wavevector, the first 6 carry 16, 27, 15, 2, 4 and 2%, and the other 72 together 34%.", "These are the 8 modes with the largest shares of the heat on this mesh of 175 wavevectors, each with its number of equivalent wavevectors, its frequency, speed and lifetime, and their joint share: branch 3 at q = (1/7, 0, 0), ×2, 32 cm⁻¹, 3.4 km/s, 4.9 ps, 4.6%; branch 2 at q = (0, 0, 1/5), ×2, 19 cm⁻¹, 2.5 km/s, 10 ps, 4.2%; branch 3 at q = (0, 0, 1/5), ×2, 33 cm⁻¹, 4.0 km/s, 3.6 ps, 4.0%; branch 2 at q = (0, 1/5, 0), ×2, 22 cm⁻¹, 2.4 km/s, 7.2 ps, 3.6%; branch 2 at q = (0, 1/5, 1/5), ×4, 28 cm⁻¹, 2.2 km/s, 4.1 ps, 2.7%; branch 2 at q = (1/7, 1/5, 0), ×4, 30 cm⁻¹, 2.3 km/s, 3.7 ps, 2.7%; branch 2 at q = (1/7, 0, 1/5), ×2, 26 cm⁻¹, 2.3 km/s, 7.3 ps, 2.5%; branch 2 at q = (1/7, 0, 0), ×2, 21 cm⁻¹, 2.3 km/s, 5.2 ps, 2.3%. The modes nearest Γ also stand for the longer waves that the mesh misses, so their shares, and those of the lowest frequencies, depend on the mesh. The four-phonon rates are sampled at random, so the lifetime and share of a mode that is scattered mostly that way can be far off.", "It would be 13% higher without four-phonon scattering, the same with one isotope of each element, and the same by relaxation times, which treat every collision as resisting the flow. Tunnelling between modes gives 66% of it, or 0.57 W/(m K), which is left out of the shares of the heat above. Our own correction for the longest sound waves, which phono3py's mesh samples poorly, gives 6% of the conductivity. In grains of 100 nm, whose walls scatter every phonon, it is 0.84 W/(m K), or 98% as much. That includes 0.57 W/(m K) of tunnelling, which was calculated again with the walls' scattering added to the modes' widths. Of the heat in those grains, tunnelling aside, half is carried below 44 cm⁻¹ and nine tenths below 475, and the lowest three branches carry 55%. With tunnelling, the conductivity within such a grain is 0.88 W/(m K) along a, 0.94 along b and 0.71 along c. Tunnelling isn't calculated again for the mean values without four-phonon scattering and with one isotope of each element, but is held at 0.57 W/(m K).", "By the fitted force constants, the lowest optical mode at Γ is 46 cm⁻¹, moving the atoms mostly along a, with 58% of its kinetic energy on Ba, 18% on O, 13% on Mo (11% on Mo2) and 11% on Te; and the lowest mode of the waves that double the cell, at q = (0, 0, 1/2), is 33 cm⁻¹, moving the atoms mostly along a, with 30% of its kinetic energy on Mo (22% on Mo2), 30% on O, 25% on Te and 15% on Ba. Under 40 cm⁻¹ the fit can be off by tens of cm⁻¹, and can hide a weak instability. A mode can be low because its atoms are heavy, so these shares needn't show which atom is held most loosely.", "At 600 K its phonons are strongly damped. Heat then also shifts their frequencies, which is left out, and can change the value by a third or more.", "A separate calculation of its harmonic spectrum, by frozen waves, found no imaginary mode at its own wavevectors."]}, "run_times": {"this_property": ["Drawing of randomly displaced supercells: 5 s on 4 vCPUs (Intel Xeon).", "r²SCAN single point, 146 runs: from 6 s (104 atoms, 2 k-points) to 67 s (130 atoms, 6 k-points) on 16 vCPUs, summing to 56 min.", "r²SCAN DFPT permittivity and Born charges with their ground state (26 atoms, 24 k-points, further k-points of its own for the field's response): 35 s on 16 vCPUs (Intel Xeon).", "phono3py and FourPhonon, phonon Boltzmann transport with three-phonon scattering and randomly sampled four-phonon processes, after a fit of force constants to given forces (26 atoms, 175 three-phonon q-points): 21 min on 16 vCPUs (AMD EPYC).", "Together these used 21 vCPU-hours."]}}